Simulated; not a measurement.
{"formula": "Zn3P2S8", "space_group": "P-4n2", "property": "point defect", "of": {"defect": "F on S's site", "site": ["S", "8i", 0.0312, 0.237, 0.3749]}, "method": {"name": "DD-RSH-CAM supercell at one k-point, with the atoms held where r²SCAN left them after a search in PBEsol, and corrected for its size", "program": "VASP 6.6.1, with our DFT code for the band gap and the permittivities, and pydefect 0.10.1 for the correction", "known_error": "Seventeen donors' levels were 0.19 eV from measured ones on average, but the six deeper than 0.1 eV were 0.4 off and the worst 1.7."}, "notes": ["Only the nearest neighbours are listed, so longer bonds may be left out.", "The remaining notes are on the crystal's structure and ground state.", "The gap in r²SCAN is typically 20 to 30% too narrow, by our tests."], "caution": "Some of these results are doubtful; see the notes after them.", "values": {"host_band_gap_eV": 4.06, "stable_charges": [1, -1], "transition_levels": [{"charges": "+1/-1", "above_valence_band_eV": 2.44, "below_conduction_band_eV": 1.62}]}, "structure": {"cell": {"a": 7.833, "c": 9.096}, "sites": [["Zn", "2a", 0, 0, 0], ["Zn", "4h", 0, 0.5, 0.0154], ["P", "4f", 0.2423, 0.2577, 0.25], ["S", "8i", 0.0235, 0.7485, 0.8622], ["S", "8i", 0.0312, 0.237, 0.3749]], "relaxed_in": "r²SCAN", "starting_structure": "a measured one from the Crystallography Open Database"}, "ground_state": {"method": "r²SCAN", "program": "our DFT code", "energy_above_hull_meV_per_atom": 0, "magnetic_order": "none"}, "notes_on_the_results": {"notes": ["Charges from +1 to −1 were calculated, in a supercell of 52 atoms whose images lie 11.1 Å apart. There, at one mean-value k-point, away from Γ, VASP relaxed 13 defect structures with PBEsol, and then, with r²SCAN, the best at each charge that the defect held. A relaxation stops, often at its first step in the second functional, once it is predicted to gain under 4 meV more in the first or 8 meV in the second, and that gain is counted. One that runs out of steps may have up to 50 meV left. The size correction (after Kumagai and Oba) uses a static permittivity of 8.0 to 9.2 by axis. Of two sites it is on the one that is lowest at a charge of +1, by 0.19 eV in PBEsol. Its other charges were started only there, and on another site its levels may differ.", "VASP then ran DD-RSH-CAM on three of the defect's structures and on the perfect cell, with the atoms held. Those are the states that were stable in r²SCAN or might become so, and the hybrid hasn't tested any other charge. The valence-band top is the perfect cell's highest level, moved by r²SCAN's step from its k-point to the true top, and the gap of 4.1 eV is DD-RSH-CAM's by our DFT code. DD-RSH-CAM's share of exact exchange falls from 100% at short range to 19% at long range, which is the inverse of the crystal's electronic permittivity, and is half way between at 0.4 Å.", "As the Fermi level rises through the gap, the defect's charge goes from +1 to −1. (+1/−1) lies 2.44 eV above the valence-band top and 1.62 eV below the conduction-band bottom. It takes more than one electron at once (negative U), and there the charge 0 lies 0.57 eV higher.", "Counting from the valence-band top, the study from r²SCAN's energies, in HSE06's gap of 3.5 eV, has (+1/−1) at 1.89 eV. That puts (+1/−1) 1.57 eV below HSE06's conduction-band bottom.", "At a charge of +1, it has 1 P at 1.59 Å, where S had 1 P at 2.01 Å and 1 Zn at 2.30 Å (of which 1 Zn is now 3.14 Å away), and lies 0.6 Å off the site, and one Zn atom has moved 0.7 Å away from the defect's site. At a charge of −1, it has 1 Zn at 1.85 Å, where S had 1 P at 2.01 Å and 1 Zn at 2.30 Å (of which 1 P is now 2.70 Å away), and lies 1.2 Å off the site.", "At a charge of +1, DD-RSH-CAM leaves a force of 1.5 eV/Å, net of any in the perfect cell, on an atom, so that state might gain up to some tenths of an eV by relaxing."]}, "run_times": {"this_property": ["Our DFT code, r²SCAN DFPT permittivity and Born charges with their ground state (26 atoms, 36 k-points, further k-points of its own for the field's response): 21 s on 16 vCPUs (AMD EPYC).", "Our DFT code, RPA@r²SCAN dielectric matrix at one q-point with its ground state (26 atoms, 1 k-point, 2,328 empty bands, 100 eV screening cutoff): 56 s on 16 vCPUs (AMD EPYC).", "Our DFT code, DD-RSH-CAM single point (26 atoms, 3×3×3 k-mesh): 1.8 min on 16 vCPUs (AMD EPYC).", "Our DFT code, DD-RSH-CAM's screened stand-in single point with band energies (26 atoms, 3×3×3 k-mesh, bands at 1 k-point): 3.4 min on 16 vCPUs (AMD EPYC).", "Our DFT code, r²SCAN single point (26 atoms, 3×3×3 k-mesh): 17 s on 4 vCPUs (AMD EPYC).", "Our DFT code, HSE06 single point with band energies (26 atoms, 3×3×3 k-mesh, bands at 1 k-point): 2.6 min on 16 vCPUs (AMD EPYC).", "Our DFT code, r²SCAN single point with band energies (26 atoms, 32 k-points, bands at 4 k-points): 17 s on 4 vCPUs (AMD EPYC).", "Our DFT code, r²SCAN DFPT Γ-point phonons, permittivity and Born charges with their ground state (26 atoms, 36 k-points, further k-points of its own for the field's response): 1.7 min on 16 vCPUs (AMD EPYC).", "pydefect, finite-size charge corrections, 14 runs: 2 to 3 s each on 4 vCPUs, summing to 33 s.", "Its runs, timed or not, include those on the perfect crystal, and the semilocal search for the defect's structures."]}}